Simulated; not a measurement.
{"formula": "Zr5Ru3", "space_group": "P4/mmm", "property": "optical response and colour of a metal", "method": {"name": "r²SCAN", "program": "dft", "known_error": "In our tests on 21 metals, its reflectance near 633 nm missed the measured one by 4 percentage points in the median, but by 19 to 28 in copper, TiN and AuAl₂, and in an earlier test by 38 in VN."}, "notes": ["The spectrum is that of independent particles, without local fields or spin–orbit coupling. The free electrons' damping isn't calculated, but taken as 0.1 eV. The transitions between bands are smeared by 0.1 eV, and their lifetimes, which would smooth peaks and dips, are left out.", "A reflectance is a flat surface's at normal incidence, and the colour is that of its mirror reflection in daylight. They and ε are means over polarisations. The film is free-standing and has that mean ε, and the sunlight is AM1.5G. The sphere is far smaller than the wavelength, and a value for a range is a mean over photon energy.", "The lowest plasmon is taken as the first energy at which ε₁ rises through zero with an ε₂ under 2, or under 5 if that zero is sharp. The strongest peak of energy loss can lie far higher. Over 8 eV ε₁ often grazes zero, so the plasmon can be many eV wide, and another zero could have counted. Its energy hasn't been tested against measurement."], "structure": {"cell": {"a": 3.278, "c": 13.846}, "sites": [["Zr", "1a", 0, 0, 0], ["Zr", "2g", 0, 0, 0.2339], ["Zr", "2h", 0.5, 0.5, 0.3832], ["Ru", "1b", 0, 0, 0.5], ["Ru", "2h", 0.5, 0.5, 0.1169]], "relaxed_in": "r²SCAN", "starting_structure": "a calculated one from the Alexandria database"}, "values": {"unscreened_plasma_energy_of_free_electrons_eV": 3.84, "least_unscreened_plasma_energy_over_polarisations_eV": 2.06, "polarisation_of_plasmon_and_onset": "across c", "lowest_plasmon_eV": 13.08, "interband_onset_eV": null, "reflectance_percent": {"450 nm": 56, "550 nm": 56, "633 nm": 53, "650 nm": 53}, "permittivity_at_633_nm": {"ε1": 7.9, "ε2": 25}, "interband_ε2": {"0.5 eV": 68, "0.75 eV": 41, "1 eV": 37, "1.25 eV": 31, "1.5 eV": 30, "2 eV": 25, "3 eV": 19, "5 eV": 12}, "colour_CIELAB": {"L*": 79, "a*": -1, "b*": -1, "C*": 2}, "sunlight_absorbed_by_an_opaque_piece_percent": 42, "daylight_through_a_10_nm_film_percent": 16, "width_of_hyperbolic_range_eV": 0.0, "absorption_of_a_small_sphere_in_water_um2_per_um3": {"400 to 700 nm": 10, "700 to 1350 nm": 4.3}, "mean_interband_ε2_from_800_to_2500_nm": 39}, "ground_state": {"method": "r²SCAN", "program": "dft", "energy_above_hull_meV_per_atom": 22, "magnetic_order": "none"}, "notes_on_the_results": {"notes": ["The free electrons' plasma energy is 3.84 eV (4.5 across c and 2.1 along c). The plasmon is given for light polarised across c, where the crystal conducts best. That polarisation's ε₁ first rises through zero at 1.02 eV, but with an ε₂ of 29 that is too damped to count as a plasmon. The lowest zero that is sharp, or has little loss, is the plasmon at 13.08 eV.", "For light polarised across c, the ε₂ of the transitions between bands is already over 1 at 0.3 eV, the lowest energy that is looked at, so no onset is given. A clear window, in which it stays under 1 just above the plasmon, is looked for only where the plasmon lies under 5 eV.", "At 633 nm, depending on the polarisation, it reflects 53% across c and 55% along c, a contrast of 2 points.", "The absorption of a small sphere of it in water has no strong, clear peak between 0.5 and 5 eV, but rises to 45 μm² per μm³ by 5 eV. The sphere's plasmon needs ε₁ near −3.5 and a small ε₂.", "From 0.3 eV, the lowest energy that is looked at, to 1.01 eV, ε₁ is negative for one polarisation and positive for another, and that is the widest of several such stretches. But to count as hyperbolic it has to be larger in size than ε₂ in both, and no such range is 0.05 eV wide. Within that stretch it comes nearest at 0.44 eV, where ε is −68 + 91i across c and 32 + 90i along c."]}, "run_times": {"this_property": ["r²SCAN single point with independent-particle optics (8 atoms, 392 k-points, 84 empty bands, k·p interpolation between the k-points): 18 min on 4 vCPUs (AMD EPYC)."]}}